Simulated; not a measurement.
{"property": "how strain changes a hop's barrier", "host": "4H-SiC", "formula": "SiC", "defect": "an interstitial Cl", "symbol": "Cl_i", "method": "Plane-wave PAW DFT, in a supercell of 160 sites with one k-point away from Γ, Gaussian smearing of 0.01 eV and no symmetry, at 0 K and without vibrations, dispersion or spin–orbit coupling. The starts are the lowest form and the highest saddle of the lowest path for long-range travel that a search with elastic bands had found in r²SCAN, without strain and with an older build. r²SCAN relaxed the atoms to 0.005 eV/Å without strain, and to 0.01 at each strain of the series. The saddle, to twice those forces, came from a minimum-mode search that tested its curvature and order once but not its ends, and was mostly followed by relaxations across that mode and our own Newton steps along it. HSE06 and PBEsol each moved the atoms again, without strain. Each method has its own lattice and elastic constants, and its cutoff's middle is 450 eV in r²SCAN, 390 eV in HSE06 and 390 eV in PBEsol. Each relaxed cell was searched for lower electronic states. A strained one starts from the unstrained structure and magnetic order, so another form may come lower under strain. Dipoles come from the stress less the perfect supercell's, averaged over the defect's own symmetry. Charged formation energies have Kumagai and Oba's correction, with r²SCAN's static permittivity and its slope in the strain. Their dipoles take the band edge's own slope, in place of the program's estimated offset. A barrier is a plain difference of energies.", "known_error": "This kind missed its check against measurements. The main methods missed five measured migration volumes, all small, by 93% of their mean size on average. Only one was in a host with a gap, germanium, where r²SCAN has the right sign but over twice the size. No saddle's anisotropy was checked. A migration volume can depend on the supercell's size, mostly in oxides and Ge. In r²SCAN a larger supercell changed 13 of 77 migration volumes by over 10% and 0.5 Å³, with a median of 19% among those. Ten of them were among the 32 in oxides, and two among the five in Ge.", "definitions": "Strain and stress are positive in tension. The conventional cell's a lies along x and its b in the plane of x and y, and tensors are listed as xx, yy, zz, yz, xz and xy. The elastic dipole is minus the formation energy's slope in the strain, with the atoms' chemical potentials fixed. The relaxation volume is that energy's slope in the pressure, where 1 Å³ is 6.24 meV/GPa. It's the crystal's change of volume at a fixed number of sites. An atom's listed neighbours are only its nearest, and may leave out bonds that are over about a tenth longer. A charged defect's values depend on where its electrons go, and have the Fermi level tied to the valence band's top unless they name the conduction band. Where a strain splits either edge, dipoles and slopes take its mean. The barrier is the saddle's energy over the lowest form's, which needn't lie beside it, and leaves out the defect's formation. The migration dipole is the saddle's less the mean over the lowest form's orientations, and a positive migration volume means that pressure raises the barrier. Under biaxial strain the crystal is a film on the named plane with a free face, and under uniaxial stress a bar along the named direction with free sides, both by linear elasticity. Planes or directions that are alike in r²SCAN are listed apart where another method tells them apart. They may be alike only by chance. Otherwise that method's state has less symmetry, or a slight distortion was averaged away in r²SCAN, and then which of them is singled out is arbitrary. Slopes are for the printed orientation under each equivalent plane or direction. The series takes at each sign the one that lowers the energy most, as if the defect could turn, and does so for the form and the saddle separately, so it gives the easiest copy of this hop, which needn't be enough for long-range travel. The barrier's slopes hold only while a strain splits the lowest form's orientations by less than kT.", "notes": ["Another saddle on the path lay within 0.15 eV of this one, and could become the highest under strain.", "Another form lay within 0.15 eV of the lowest, and could fall below it under strain.", "This charge needn't be the stable one at a given Fermi level.", "Without strain, one such path runs only within one plane, or any equivalent one, and the search found none as low that spreads further."], "host_crystal": {"space_group": "P6_3mc", "a_b_c_Å": {"r²SCAN": [3.078, 3.078, 10.077], "HSE06": [3.073, 3.073, 10.056], "PBEsol": [3.078, 3.078, 10.075]}, "volume_per_atom_Å3": {"r²SCAN": 10.33, "HSE06": 10.28, "PBEsol": 10.33}, "bulk_modulus_GPa": {"r²SCAN": 227, "HSE06": 233, "PBEsol": 222}, "elastic_constants_in_r²SCAN_GPa": {"C11": 524, "C12": 108, "C13": 51, "C33": 573, "C44": 172, "C66": 208}, "band_gap_eV": {"r²SCAN": 2.61, "HSE06": 3.15, "PBEsol": 2.12}, "gap_under_pressure_meV_per_GPa": {"r²SCAN": 2.2, "HSE06": 2.4, "PBEsol": 1.1}}, "lowest_form": {"charge": -1, "net_spin_μB": 0, "structure_in_r²SCAN": {"point_group_within_0.1_Å": "1", "in_words": "One Cl lies between the sites, with 1 C at 1.70 Å, 1 Si at 2.05 Å and 1 Si at 2.33 Å. One C has 1 Cl at 1.70 Å and 3 Si at 1.82 to 1.91 Å, and lies 0.64 Å from a site of C, which in the perfect crystal has 4 neighbours at a mean 1.89 Å. One Si lies between the sites, with 3 C at 1.86 to 2.02 Å, 1 Cl at 2.05 Å and 2 Si at 2.37 to 2.41 Å. A site of Si, which in the perfect crystal has 4 neighbours at a mean 1.89 Å, is empty, with 3 C at 1.99 to 2.14 Å and 1 C at 2.52 Å from its middle.", "nearest_atoms_Å": ["Si 1.17 -0.88 0.60", "C -1.64 0.74 -0.55", "Cl 0.03 0.56 -0.30", "Si -2.78 -0.42 0.27", "C 0.46 -2.30 -0.39", "C 0.47 -0.46 2.28", "Si -1.25 0.52 -2.40", "Si -1.25 2.43 0.25", "C 2.26 0.51 -0.38", "Si 2.04 -3.07 0.31", "Si 2.06 -1.36 2.78"]}, "Bader_charges_and_volumes_in_r²SCAN": "Cl -0.62 e and 14.0 Å³; C -1.94 e and 12.6 Å³; Si +1.98 e and 6.4 Å³; the perfect host's C -2.89 e and 16.4 Å³; the perfect host's Si +2.89 e and 4.2 Å³", "elastic_dipole_eV": {"r²SCAN": [35.2, 27.3, 20.5, -4.5, 7.3, -10.4], "HSE06": [35.2, 27.5, 20.5, -4.5, 7.4, -10.6], "PBEsol": [31.6, 25.6, 20.0, -3.9, 6.6, -10.1]}, "relaxation_volume_Å3": {"r²SCAN": 19.5, "HSE06": 19.1, "PBEsol": 18.5}, "relaxation_volume_with_the_Fermi_level_at_the_conduction_band_Å3": {"r²SCAN": 19.1, "HSE06": 18.7, "PBEsol": 18.4}}, "saddle": {"charge": -1, "net_spin_μB": 0, "structure_in_r²SCAN": {"point_group_within_0.1_Å": "m", "in_words": "One Cl lies between the sites, with 2 C at 1.94 to 1.97 Å and 1 Si at 1.98 Å. One Si lies between the sites, with 2 C at 1.79 to 1.80 Å and 1 Cl at 1.98 Å. A site of Si, which in the perfect crystal has 4 neighbours at a mean 1.89 Å, is empty, with 2 C at 2.15 to 2.18 Å and 2 C at 2.35 to 2.37 Å from its middle. The host's other largest moves are C by 0.49 Å and C by 0.47 Å.", "nearest_atoms_Å": ["Si -0.01 -0.79 0.52", "Cl 0.02 0.88 -0.54", "C -0.02 -2.13 -0.67", "C 0.00 -0.14 2.20", "C 1.94 1.02 -0.75", "C -1.94 1.00 -0.75"]}, "Bader_charges_and_volumes_in_r²SCAN": "Cl -0.61 e and 14.0 Å³; Si +2.03 e and 7.7 Å³", "elastic_dipole_eV": {"r²SCAN": [29.7, 33.4, 25.5, -6.0, 0.0, 0.0], "HSE06": [29.0, 34.3, 25.2, -6.4, -1.8, 1.5], "PBEsol": [26.6, 32.3, 23.8, -5.8, 0.0, 0.0]}, "relaxation_volume_Å3": {"r²SCAN": 20.8, "HSE06": 20.3, "PBEsol": 19.9}, "relaxation_volume_with_the_Fermi_level_at_the_conduction_band_Å3": {"r²SCAN": 20.5, "HSE06": 19.9, "PBEsol": 19.7}}, "hop": {"largest_moves_between_its_ends": "Si by (-1.4, 0.0, 0.0) Å and Cl by (0.8, 0.0, 0.0) Å", "barrier_eV": {"r²SCAN": 1.28, "HSE06": 1.33, "PBEsol": 1.14}, "migration_dipole_eV": {"r²SCAN": [-1.6, 2.2, 5.1, -6.0, 0.0, 0.0], "HSE06": [-2.4, 2.9, 4.7, -6.4, -1.8, 1.5], "PBEsol": [-2.0, 3.7, 3.8, -5.8, 0.0, 0.0]}, "migration_volume_Å3": {"r²SCAN": 1.3, "HSE06": 1.2, "PBEsol": 1.3}, "slopes_of_the_barrier": {"meV_per_%_of_biaxial_strain": {"(0 0 1)": {"r²SCAN": 3, "HSE06": 4, "PBEsol": -8}}, "meV_per_%_of_strain_under_uniaxial_stress": {"[1 0 0]": {"r²SCAN": 24, "HSE06": 34, "PBEsol": 32}, "[1 1 0]": {"r²SCAN": -10, "HSE06": -30, "PBEsol": -21}, "[0 1 0]": {"r²SCAN": -10, "HSE06": 1, "PBEsol": -21}}}, "classical_rates_with_an_assumed_prefactor_of_1e13_per_s": {"at_400_°C": {"log10_of_hops_per_s": {"r²SCAN": 3.5, "HSE06": 3.1, "PBEsol": 4.4}, "factor_at_1_GPa_of_pressure": {"r²SCAN": 0.87, "HSE06": 0.88, "PBEsol": 0.87}, "range_of_the_methods_in_decades": 1.4}, "at_1000_°C": {"log10_of_hops_per_s": {"r²SCAN": 8.0, "HSE06": 7.7, "PBEsol": 8.5}, "factor_at_1_GPa_of_pressure": {"r²SCAN": 0.93, "HSE06": 0.93, "PBEsol": 0.93}, "range_of_the_methods_in_decades": 0.7}}}, "agreement_of_the_methods": "Each of the defect's volumes and slopes has 3 methods. Of the 9 that aren't close to zero, they differ on the sign of 2 (the biaxial slope for the barrier on (0 0 1) and the uniaxial slope for the barrier on [0 1 0]), and their range is a median 9% of the largest size.", "series_in_r²SCAN": {"hydrostatic_pressure": {"volume_change_%": [-1.5, 0.0, 1.5], "pressure_GPa": [3.51, 0.0, -3.3], "lowest_form": {"mean_distance_from_Cl_to_its_1_nearest_C_Å": [1.694, 1.7, 1.706]}, "saddle": {"mean_distance_from_Cl_to_its_2_nearest_C_Å": [1.943, 1.954, 1.967]}, "barrier_eV": [1.304, 1.275, 1.247]}, "biaxial_strain_on_(0 0 1)": {"strain_%": [-2.0, -1.0, 0.0, 1.0, 2.0], "stress_GPa": [-13.58, -6.51, 0.0, 5.98, 11.45], "volume_change_per_unit_strain": 1.82, "lowest_form": {"mean_distance_from_Cl_to_its_1_nearest_C_Å": [1.681, 1.69, 1.7, 1.71, 1.719]}, "saddle": {"mean_distance_from_Cl_to_its_2_nearest_C_Å": [1.916, 1.935, 1.954, 1.974, 1.995]}, "barrier_eV": [1.259, 1.269, 1.275, 1.276, 1.273]}, "uniaxial_stress_along_[1 0 0]_unless_another_is_named": {"strain_%": [-1.0, 0.0, 1.0], "stress_GPa": [-5.12, 0.0, 4.86], "volume_change_per_unit_strain": 0.73, "lowest_form": {"direction": ["[1 1 0]", null, "[0 1 0]"], "mean_distance_from_Cl_to_its_1_nearest_C_Å": [1.696, 1.7, 1.702]}, "saddle": {"direction": ["[1 0 0]", null, "[1 1 0]"], "mean_distance_from_Cl_to_its_2_nearest_C_Å": [1.944, 1.954, 1.963]}, "barrier_eV": [1.392, 1.275, 1.343]}}, "run_times": ["r²SCAN relaxation and search for lower states of the perfect supercell, in the DFT code (160 atoms): 68 s on 8 vCPUs (AMD EPYC).", "r²SCAN relaxation and search for lower states, in the DFT code (161 atoms): 146 s on 8 vCPUs (AMD EPYC).", "r²SCAN relaxations and searches for lower states under strain of the perfect supercell, in the DFT code, 5 runs (160 atoms): 83 to 167 s each on 8 vCPUs (AMD EPYC).", "r²SCAN relaxations and searches for lower states under strain, in the DFT code (161 atoms): 602 s on 8 vCPUs (Intel Xeon).", "r²SCAN saddle search and search for lower states, in the DFT code (161 atoms): 1,128 s on 8 vCPUs (AMD EPYC).", "r²SCAN saddle searches and searches for lower states under strain, in the DFT code (161 atoms): 2,737 s on 8 vCPUs (Intel Xeon).", "HSE06 relaxation and search for lower states of the perfect supercell, in the DFT code (160 atoms): 23 s on one H100.", "HSE06 relaxation and search for lower states, in the DFT code (161 atoms): 26 s on one H200.", "HSE06 saddle search and search for lower states, in the DFT code (161 atoms): 34 s on one H200.", "PBEsol relaxation and search for lower states of the perfect supercell, in the DFT code (160 atoms): 33 s on 8 vCPUs (AMD EPYC).", "PBEsol relaxation and search for lower states, in the DFT code (161 atoms): 56 s on 8 vCPUs (Intel Xeon).", "PBEsol saddle search and search for lower states, in the DFT code (161 atoms): 146 s on 8 vCPUs (Intel Xeon)."]}